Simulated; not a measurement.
{"formula": "Ca2TiSnSi2O10", "space_group": "P-1", "property": "point defect", "of": {"defect": "F on O's site", "site": ["O", "2i", 0.2682, 0.3871, 0.5994]}, "method": {"name": "DD-RSH-CAM supercell at one k-point, with the atoms held where r²SCAN left them after a search in PBEsol, and corrected for its size", "program": "Our DFT code for the hybrid's energies, with VASP 6.6.1 for the search and the defect's orbitals, our DFT code for the band gap and the permittivities, and pydefect 0.10.1 for the correction", "known_error": "Seventeen donors' levels were 0.19 eV from measured ones on average, but the six deeper than 0.1 eV were 0.4 off and the worst 1.7. Those checks against measurement, and any on this hybrid's levels in the notes, took its energies from VASP, and weren't repeated with our DFT code's, which are used here."}, "notes": ["Only the nearest neighbours are listed, so longer bonds may be left out.", "The remaining notes are on the crystal's structure and ground state.", "In a wide-gap oxide of Ti, V, Nb, Ta, Mo or W, the gap in r²SCAN is typically 0 to 15% below the measured edge of absorption, by our tests."], "caution": "Some of these results are doubtful; see the notes after them.", "values": {"host_band_gap_eV": 7.09, "stable_charges": [1, 0], "further_charges_may_be_stable": true, "transition_levels": [{"charges": "+1/0", "above_valence_band_eV": 4.95, "below_conduction_band_eV": 2.14}]}, "structure": {"cell": {"a": 5.462, "b": 5.534, "c": 7.132, "alpha": 104.47, "beta": 103.35, "gamma": 106.02}, "sites": [["Ca", "2i", 0.3334, 0.6666, 0.2245], ["Ti", "1a", 0, 0, 0], ["Sn", "1b", 0, 0, 0.5], ["Si", "2i", 0.3211, 0.6837, 0.7513], ["O", "2i", 0.0799, 0.9243, 0.2405], ["O", "2i", 0.1001, 0.6843, 0.8735], ["O", "2i", 0.2682, 0.3871, 0.5994], ["O", "2i", 0.3222, 0.8879, 0.6206], ["O", "2i", 0.386, 0.2418, 0.0783]], "relaxed_in": "r²SCAN", "starting_structure": "a calculated one from the Materials Project"}, "ground_state": {"method": "r²SCAN", "program": "our DFT code", "energy_above_hull_meV_per_atom": 1, "magnetic_order": "none"}, "notes_on_the_results": {"notes": ["Charges from +1 to −1 were calculated, in a supercell of 80 atoms whose images lie 10.1 Å apart. There, at one mean-value k-point, away from Γ, VASP relaxed 13 defect structures with PBEsol, and then, with r²SCAN, the best at each charge that the defect held. A relaxation stops, often at its first step in the second functional, once it is predicted to gain under 4 meV more in the first or 8 meV in the second, and that gain is counted. One that runs out of steps may have up to 50 meV left. The size correction (after Kumagai and Oba) uses a static permittivity of 11 to 21 by axis. Of three sites it is on the one that is lowest at a charge of +1, by 0.02 and 0.17 eV in PBEsol. Its other charges were started only there, and on another site its levels may differ. Of the five sites that O has, only three were calculated.", "VASP then ran DD-RSH-CAM on three of the defect's structures and on the perfect cell, with the atoms held. Those are the states that were stable in r²SCAN or might become so, and the hybrid hasn't tested any other charge. The valence-band top is the perfect cell's highest level, moved by r²SCAN's step from its k-point to the true top, and the gap of 7.1 eV is DD-RSH-CAM's by our DFT code. These values leave out spin–orbit coupling, which hardly changes the ground state's gap. DD-RSH-CAM's share of exact exchange falls from 100% at short range to 28% at long range, which is the inverse of the crystal's electronic permittivity, and is half way between at 0.3 Å. Where a band edge is made of d levels whose shell isn't full, DD-RSH-CAM's gap can be far too wide: by 1 to 3 eV in the monoxides from MnO to NiO (Liu et al., 2020, J. Phys.: Condens. Matter 32, 015502). In our tests it is 0.7 eV too wide in TiO₂, whose shell is empty, and in LiCoO₂, whose cobalt has no moment, it is 6.5 eV where HSE06 gives 4.2. Our DFT code then ran each of VASP's DD-RSH-CAM supercells again, with its own PAW files, starting from VASP's spins, and sought no other spin. The hybrid's energies and forces, the potentials for its size corrections and the perfect cell's levels are all our DFT code's. VASP's runs give only the shapes and heights of the defect's orbitals, which decide whether a state counts, and the atoms' shares of the spin.", "As the Fermi level rises through the gap, the defect's charge goes from +1 to 0. (+1/0) lies 4.95 eV above the valence-band top and 2.14 eV below the conduction-band bottom. No negative state was found to be stable in the gap (but no starting structure put a second electron into the first one's distortion).", "Counting from the valence-band top, the study from r²SCAN's energies, in HSE06's gap of 5.0 eV, has (+1/0) at 3.90 eV. That puts (+1/0) 1.14 eV below HSE06's conduction-band bottom. That study's energy at a charge of 0 isn't plain r²SCAN's, whose self-interaction tends to spread a carrier. The trapped electron's energy is taken from its orbital, as calculated in the same structure without that carrier.", "At a charge of +1, it has 1 Si at 1.71 Å, 1 Sn at 2.34 Å and 1 Ca at 2.53 Å, where O had 1 Si at 1.63 Å, 1 Sn at 2.07 Å and 1 Ca at 2.38 Å. At a charge of 0, with one unpaired electron and 94% of the atoms' spin on one Ti, it has 1 Si at 1.70 Å, 1 Sn at 2.32 Å and 1 Ca at 2.57 Å, where O had 1 Si at 1.63 Å, 1 Sn at 2.07 Å and 1 Ca at 2.38 Å.", "At a charge of 0, DD-RSH-CAM leaves a force of 0.9 eV/Å, net of any in the perfect cell, on an atom, so that state might gain up to some tenths of an eV by relaxing. With self-interaction taken out, the study in r²SCAN traps an electron 1.14 eV from the conduction-band bottom, at a charge of 0. Methods can differ by half an eV or more on such a carrier, even on one structure."]}, "run_times": {"this_property": ["Our DFT code, r²SCAN DFPT permittivity and Born charges with their ground state (16 atoms, 60 k-points, further k-points of its own for the field's response): 12 s on 16 vCPUs (Intel Xeon).", "Our DFT code, RPA@r²SCAN dielectric matrix at one q-point with its ground state (16 atoms, 4 k-points, 792 empty bands, 150 eV screening cutoff): 30 s on 16 vCPUs (Intel Xeon).", "Our DFT code, DD-RSH-CAM single point (16 atoms, 36 k-points): 59 s on 16 vCPUs (Intel Xeon).", "Our DFT code, DD-RSH-CAM's screened stand-in single point with band energies (16 atoms, 36 k-points, bands at 6 k-points): 1.7 min on 16 vCPUs (Intel Xeon).", "Our DFT code, r²SCAN single point (16 atoms, 60 k-points): 14 s on 4 vCPUs (Intel Xeon).", "Our DFT code, HSE06 single point with band energies (16 atoms, 36 k-points, bands at 6 k-points): 74 s on 16 vCPUs (AMD EPYC).", "Our DFT code, r²SCAN single point with band energies (16 atoms, 120 k-points, bands at 4 k-points): 10 s on 16 vCPUs (AMD EPYC).", "Our DFT code, r²SCAN DFPT Γ-point phonons, permittivity and Born charges with their ground state (16 atoms, 60 k-points, further k-points of its own for the field's response): 32 s on 16 vCPUs (AMD EPYC).", "pydefect, finite-size charge corrections, 22 runs: 2 to 4 s each on 4 vCPUs (AMD EPYC), summing to 61 s.", "Our DFT code, DD-RSH-CAM single point of a supercell, 4 runs (80 atoms, 1 k-point): from 4.0 min to 20 min (spin-polarised) on 4 vCPUs (Intel Xeon), summing to 38 min.", "Its runs, timed or not, include those on the perfect crystal, and the semilocal search for the defect's structures."]}}